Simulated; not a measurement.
{"material": "amorphous Si₆₆La₃₄ oxide", "family": "silicate, aluminate and oxynitride glasses", "design": {"Al": 0, "Mg": 0, "Sr": 0, "La": 34, "Y": 0, "Sc": 0, "Ta": 0, "Ti": 0, "nitrogen": 0}, "nominal_atomic_percent": {"Si": 23.32, "La": 12.01, "O": 64.66}, "method": "A learned potential (a NEP fitted to r²SCAN) cooled 16 melts of about 399 atoms from 3860 K at 7 K/ps in LAMMPS. Anions were kept from pairing in the melts, and any percentage of N in the name is of the anions. The densities and neighbours are the potential's, at 300 K, over the 16 that stayed amorphous. The mean coordination counts the anions around a cation, which lie within 3.2 Å of La and 2.1 Å of Si. The neighbours are counted in the same way. The rest are means over small cells, which the potential quenched faster. r²SCAN in the DFT code relaxed the atoms without spin, in a cell whose volume the potential had set, and HSE06 was run on the result. A gap lies between a cell's highest filled and lowest empty levels at Γ, so tail and defect states count. The formation energy is from the elements' crystals and O₂ and N₂ molecules, with no correction. The quench is many orders of magnitude faster than any real melt's, and the glass has no hydrogen or pores, so a deposited film may be denser or lighter. This composition may crystallise or unmix when it is really melted.", "check_against_measurements": {"summary": "This method's density was compared with 56 measurements on bulk silicate, aluminate and oxynitride glasses, of which 23 were new after the potential's last refit. It was 4% low on average and 11% low at worst, in the only glass with Ta, and a change between two glasses was off by 3.7% (root mean square). Only one glass had Ti, and every one with nitrogen also had Mg, Sr, Sc, Y or La. The number density is the same quantity over the known mean mass, so it has the same errors. No deposited film was compared, and nor was any gap, formation energy or coordination number.", "properties": {"density": {"bar": "met", "least_change_taken_as_resolved": "8%"}, "number density": {"bar": "met", "least_change_taken_as_resolved": "8%"}}}, "density_g_per_cm3": {"mean": 3.724, "standard_error": 0.007}, "atoms_per_nm3": {"mean": 66.768, "standard_error": 0.135}, "mean_coordination": {"mean": 5.03, "standard_error": 0.009}, "formation_energy_ev_per_atom": {"mean": -3.209, "standard_error": 0.005}, "r2scan_gap_ev": {"mean": 4.556, "standard_error": 0.096}, "hse06_gap_ev": {"mean": 5.879, "standard_error": 0.079}, "each_glass_density_g_per_cm3": [3.701, 3.761, 3.717, 3.715, 3.699, 3.744, 3.727, 3.681, 3.678, 3.744, 3.676, 3.732, 3.757, 3.736, 3.76, 3.757], "neighbours": {"La": {"O": {"number": 7.023, "distance_angstrom": 2.571}}, "Si": {"O": {"number": 4.002, "distance_angstrom": 1.633}}}, "small_cells": {"asked": 6, "relaxed": 6, "with_hse06": 6, "whose_relaxation_ended_early": 0, "with_crystalline_order": 0}, "run_times": ["a learned potential's quench at 7 K/ps in LAMMPS, 4 melts to a run, 4 runs (399 atoms): 3,177 to 3,825 s each on 4 vCPUs (AMD EPYC).", "a learned potential's quench of 6 small cells in LAMMPS (82 atoms): 244 s on 4 vCPUs (AMD EPYC).", "r²SCAN relaxation, 6 runs (82 atoms): 22 to 62 s each on 16 vCPUs (AMD EPYC).", "r²SCAN single point, 6 runs (82 atoms): 7 to 12 s each on 16 vCPUs (AMD EPYC).", "HSE06 single point, 6 runs (82 atoms): 16 to 23 s each on 16 vCPUs (AMD EPYC)."]}